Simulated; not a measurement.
{"formula": "V6PtAl5", "space_group": "Immm", "property": "magnetic ground state among collinear orders", "method": {"name": "r²SCAN", "program": "dft", "known_error": "On metals of V to Ni other than oxides and halides in our tests, it told rightly whether a magnet has a net moment or is an antiferromagnet in 82 of 96, made strong magnets' net moments 14% too large on average, and gave moments to 13 of 22 that have no magnetic order. Its competing phases and elements may have used any of our builds. Put on one zero, their energies agreed within 0.13 meV per atom in nine of ten, but about one magnetic run in fifty ended in another state."}, "notes": ["The moments are spins alone, and a site's is that within a sphere whose radius is about 0.4 of its atom's shortest bond.", "A label such as V1 counts that element's sites, in the structure's order.", "The values with spin–orbit coupling rest on a further run, with no atom moved and the spins started along c. All the others leave it out.", "Plain r²SCAN's moments in the antiferromagnetic metals that we tested were about right where the measured ones are large, but 1 to 2 μB too high where those are about 2 μB or less. Plain r²SCAN also gives moments, small or large, to many metals that have no magnetic order.", "r²SCAN's large moments on V made several metals' volumes over 5% too large in our tests."], "caution": "Some of these results are doubtful; see the notes after them.", "values": {"magnetic_order": "antiferromagnetic", "kind_of_order_is_decided_in_this_method": true, "net_moment_μB_per_formula_unit": 0.0, "site_moments_μB": {"V1": [1.71, -1.71], "V2": [1.63, -1.63]}, "with_spin_orbit": {"sizes_of_spin_moments_μB": {"V": 1.65}}, "without_it_on_the_same_k_points": {"sizes_of_spin_moments_μB": {"V": 1.66}}, "list_of_orders": [{"order": "the ground state's order (spins opposed in all of the V2–V2 pairs at 2.64 Å, all of the V1–V2 pairs at 2.69 Å and all of the V1–V1 pairs at 3.77 Å)", "energy_meV_per_magnetic_atom": -171}, {"order": "spins opposed in all of the V2–V2 pairs at 2.64 Å, all of the V1–V2 pairs at 2.69 Å and none of the V1–V1 pairs at 3.77 Å (1.3 μB on V)", "energy_meV_per_magnetic_atom": -41}, {"order": "spins opposed in none of the V2–V2 pairs at 2.64 Å, all of the V1–V2 pairs at 2.69 Å and all of the V1–V1 pairs at 3.77 Å (0.5 to 0.9 μB on V)", "energy_meV_per_magnetic_atom": -7.0}, {"order": "no moments", "energy_meV_per_magnetic_atom": 0}]}, "structure": {"cell": {"a": 3.986, "b": 8.19, "c": 10.658}, "sites": [["V", "4g", 0, 0.2696, 0], ["V", "8l", 0, 0.2399, 0.3307], ["Pt", "2b", 0, 0.5, 0.5], ["Al", "2c", 0.5, 0.5, 0], ["Al", "4i", 0, 0, 0.1473], ["Al", "4j", 0.5, 0, 0.3229]], "relaxed_in": "r²SCAN", "starting_structure": "a calculated one from the Alexandria database"}, "ground_state": {"method": "r²SCAN", "program": "dft", "energy_above_hull_meV_per_atom": 21}, "notes_on_the_results": {"notes": ["By their coarse meshes of k-points, the list's energies can be several meV off.", "Spins are opposed in all of the V2–V2 pairs at 2.64 Å and in all of the V1–V2 pairs at 2.69 Å. The spins form alternating (110) layers, 1.8 Å apart.", "This is the lowest state found from 33 collinear starts. The list's distances and energies, per V, are from rougher runs with fewer k-points, on one structure close to the final one. With the two compared states relaxed and with the full k-points, this state lies 135 meV per V below the state without moments."]}}